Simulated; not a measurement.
{"property": "migration barrier of a dopant or an impurity", "host": "MoS2", "host_structure": "bulk 2H", "guest": "B", "defect": "interstitial B", "charge": -1, "unpaired_electrons": 0, "choice_of_charge": "A rough first look in r²SCAN tried the charges +3, +1 and −1. This one was taken as the lowest of those over part of the gap. It needn't be the stable one at a given Fermi level.", "definition": "The highest point of the lowest path that was found on which the guest can travel without end in at least one direction, counted from the defect's lowest form (a form is a relaxed local minimum), at a fixed charge and spin. As for diffusion in equilibrium, the path needn't pass through that form, though a guest that starts there has to get out of it first. The guest may take a host atom's site while that atom stays beside it (within 3.3 Å for the lowest form, unless the path has a lower one, and about 4.7 Å on the way, or 0.3 Å more in the larger cell). It leaves out the energy to form the defect, and any trapping at others.", "method": "Plane-wave PAW DFT in our DFT code, on the host's measured lattice (Physical Review B 65, 092105, 2002), with the supercell fixed and all atoms free, but for one far atom in each layer, whose two coordinates along the layer were fixed to keep the layers in register. Forms were relaxed from many starts and joined by climbing-image elastic bands, in r²SCAN at 420 eV, in 72 sites with one mean-value k-point. The search then went on from its low forms and hops in 192 sites with one mean-value k-point. In all it took 269 relaxations and 256 bands in r²SCAN. r²SCAN's barrier is from single points on the deciding structures, at 520 eV with 2×2×2 k-points. HSE06's adds to each of those the change from r²SCAN to HSE06 in the 72-site cell, where both relaxed the forms and the bands. HSE06 had no search of its own. The barrier has no spin polarisation. Single points at 420 eV, with the searches' k-points, then tested the lowest form and the highest saddle against r²SCAN's triplet and, if that lay under 2.5 eV above, against a start with opposite spins. Warnings about magnetism can come from those. A charged cell has a uniform background, and no correction, which would nearly cancel in a barrier. There is no zero-point, thermal, spin–orbit or added dispersion term.", "known_errors": "Against measured barriers of interstitials, r²SCAN missed 13 in covalent semiconductors, mostly silicon, by 0.11 eV on average (at worst 0.75 too low); 5 of H, Li and He in TiO₂, SnO₂ and In₂O₃ by 0.42 eV on average (at worst 1.15 too low); and 10 loosely measured ones, most in nitrides, by 0.43 eV on average (at worst 1.15 too low). HSE06 did about as well. None was of a halogen or in HfO₂, ZrO₂ or Al₂O₃, and a measured barrier can include trapping or be along a harder direction. The search can miss a lower form or path. A second one, with other random starts and twice the effort, moved 3 of 97 barriers by over 0.1 eV. VASP, on the same structures, came within 0.02 eV of 18 r²SCAN barriers of closed-shell defects in hosts with a gap, on average, and 0.11 at worst.", "migration_barrier_eV": {"r2SCAN": 1.04, "HSE06": 1.2}, "r2SCAN_barrier_is_for_travel": "within the (0 0 1) plane", "directions": {"about": "These are r²SCAN's as relaxed, and those by extent count from form A. Directions and planes are in the conventional cell, and stand for their equivalents, which together may span more dimensions than one path does. All but the lowest had a lighter search, and so are upper bounds.", "r2SCAN_barriers_by_extent_of_travel_eV": {"within the (0 0 1) plane": 1.06, "in all three dimensions": 1.4}}, "path": {"about": "Structures and energies here are r²SCAN's as relaxed, before the final single points, and energies count from form A. A letter stands for all of a form's copies by symmetry, and a hop may be taken either way. Up to five of the lowest forms are listed, with those on the path. Other atoms than those named may lie well off their sites.", "forms": {"A": {"r2SCAN_energy_eV": 0.0, "is": "B 0.6 Å from a site of S, with a displaced S atom 1.7 Å from it. Nearest to the guest are 1 S at 1.70 Å."}, "B": {"r2SCAN_energy_eV": 0.6, "is": "B between the sites. Nearest to the guest are 3 Mo at 2.08 to 2.09 Å and 6 S at 2.35 to 2.38 Å."}, "C": {"r2SCAN_energy_eV": 0.72, "is": "B between the sites. Nearest to the guest are 3 S at 1.81 to 1.90 Å and 1 Mo at 2.06 Å."}, "D": {"r2SCAN_energy_eV": 0.76, "is": "B between the sites. Nearest to the guest are 3 S at 1.83 to 1.94 Å and 1 Mo at 2.10 Å."}, "E": {"r2SCAN_energy_eV": 0.89, "is": "B between the sites. Nearest to the guest are 2 S at 1.76 to 1.85 Å and 1 Mo at 2.05 Å."}, "F": {"r2SCAN_energy_eV": 0.89, "is": "B between the sites. Nearest to the guest are 3 S at 1.78 to 1.97 Å."}}, "hops": [{"hop": 1, "between": ["D", "C"], "largest_moves": "Mo by 0.4 Å", "r2SCAN_energies_along_it_eV": [0.79, 0.8, 0.77, 0.72, 0.72]}, {"hop": 2, "between": ["D", "F"], "largest_moves": "B by 1.7 Å", "r2SCAN_energies_along_it_eV": [0.79, 0.79, 0.77, 0.85, 1.06, 0.97, 0.89], "is_the_highest": true, "its_moments_or_occupations_change_on_the_way": true}, {"hop": 3, "between": ["F", "F"], "largest_moves": "S by 0.6 Å", "r2SCAN_energies_along_it_eV": [0.92, 0.94, 0.98, 0.94, 0.91]}], "a_sequence_of_hops_that_repeats": [1, 2, 3, 2, 1], "at_the_highest_saddle": "Nearest to the guest are 2 S at 1.75 to 1.81 Å and 1 Mo at 2.07 Å.", "r2SCAN_top_of_the_lowest_path_found_that_passes_through_A_as_relaxed_eV": 1.18, "in_HSE06": "Its value is from another path than this one, which comes close in r²SCAN."}, "other_spins_with_energies_over_this_lowest_form": [{"unpaired_electrons": 2, "lowest_form_eV": {"r2SCAN_in_the_smaller_cell": 0.35}, "top_of_its_path_eV": {"r2SCAN_in_the_smaller_cell": 1.08}}], "r2SCAN_as_relaxed_by_sites_in_the_supercell_eV": {"72": 1.04, "192": 1.06, "72, for the larger cell's form and saddle": 1.04}, "structures": {"about": "The cells are the host's measured ones. The atoms are those within 4.5 Å of the guest, in Å from it, as r²SCAN relaxed them. The saddle needn't lie beside the lowest form.", "space_group": "P6_3/mmc (194)", "conventional_cell_ang": [[3.169, 0.0, 0.0], [-1.585, 2.744, 0.0], [0.0, 0.0, 12.324]], "supercell_ang": [[12.676, 0.0, 0.0], [-6.338, 10.978, 0.0], [0.0, 0.0, 24.648]], "lowest_form": ["B 0.00 0.00 0.00", "S 0.83 -0.49 -1.40", "Mo 0.27 1.71 1.26", "Mo -1.35 -1.09 1.26", "Mo 1.85 -1.07 1.00", "S 0.33 -0.19 2.71", "S -1.26 2.53 -0.39", "S -2.83 -0.18 -0.39", "S 1.83 2.53 -0.40", "S -1.28 -2.85 -0.40", "Mo -2.88 1.66 1.15", "S 3.53 -0.16 -0.47", "S 1.90 -2.98 -0.47", "S 0.35 1.61 -3.63", "S -1.22 -1.12 -3.63", "Mo 3.47 1.66 1.09", "Mo 0.30 -3.84 1.09", "S -1.35 2.61 2.74", "S -2.94 -0.14 2.74", "S 1.95 2.58 2.71", "S -1.27 -2.99 2.71", "S 3.44 -0.20 2.61", "S 1.89 -2.89 2.60", "S 2.00 -1.16 -3.74"], "highest_saddle": ["B 0.00 0.00 0.00", "S 0.62 1.56 -0.48", "S -1.01 -1.48 -0.24", "Mo 0.60 -0.77 1.82", "S 2.15 -1.53 0.10", "Mo -0.95 2.10 1.43", "S -2.60 1.22 -0.08", "Mo -2.56 -0.64 1.48", "S 0.62 -0.63 -3.16", "S 0.61 1.22 3.06", "Mo 2.17 2.11 1.46", "S -1.10 -1.62 3.15", "Mo -1.05 -3.40 1.56", "S -0.99 2.11 -3.16", "S 3.78 1.17 -0.05", "S -2.56 -0.62 -3.14", "S -1.00 3.98 -0.07", "S -2.54 1.20 3.01", "Mo 3.80 -0.63 1.54", "S 2.35 -1.60 3.19", "S 0.59 -4.27 0.01", "Mo 2.21 -3.39 1.58", "S 2.21 2.12 -3.17", "S -4.16 -1.56 -0.06"]}, "warnings_in_any_run_including_those_set_aside": {"cutoff_below_recommended": "The cutoff of 420 eV is below the recommended 500 eV.", "lost_moment": "An atom or the cell lost its initial magnetic moment.", "changed_orbitals": "An atom's p, d or f electrons moved to other orbitals or atoms between two SCF runs.", "neb_electronic_states": "The barrier may be based on energies from two different electronic states.", "neb_end_point": "The last end point has a residual force of 0.296 eV/Å, so the barrier from this end point is underestimated.", "barrier_in_doubt": "The path is highest at an end point, so it has no barrier, to the accuracy of force_tolerance.", "changed_spin": "The magnetic moment of an atom or the cell changed by 0.2 Bohr magnetons between two SCF runs.", "saddle_point": "The electronic state is probably a saddle point of the energy.", "gap_may_close": "The band gap may be spurious or overestimated because this calculation uses exact exchange with too few k-points.", "changed_order": "The magnetic order differs from the initial order or from that of an earlier SCF run."}, "run_times": ["a first look at one charge, with several r²SCAN relaxations side by side, in our DFT code (73 atoms): 370 s on 16 vCPUs (AMD EPYC).", "a stretch of the search, which is many r²SCAN relaxations and elastic bands, in our DFT code, 15 runs (73 to 193 atoms): 689 to 7,233 s each on 16 vCPUs (AMD EPYC, Intel Xeon).", "r²SCAN single point, in our DFT code, 6 runs (73 atoms): 15 to 39 s each on 16 vCPUs (AMD EPYC, Intel Xeon).", "r²SCAN single point, at the higher cutoff and on the finer mesh, in our DFT code, 6 runs (193 atoms): 207 to 276 s each on 16 vCPUs (AMD EPYC).", "relaxations in r²SCAN and then in HSE06, in our DFT code (73 atoms): 92 s on 16 vCPUs (AMD EPYC).", "elastic bands in r²SCAN and then in HSE06, with their ends' relaxations, in our DFT code, 5 runs (73 atoms): 647 to 1,486 s each on 16 vCPUs (AMD EPYC).", "HSE06 single point, in our DFT code (73 atoms): 72 s on 16 vCPUs (AMD EPYC).", "r²SCAN single points that test a closed shell against spin-polarised states, in our DFT code (193 atoms): 653 s on 16 vCPUs (AMD EPYC).", "r²SCAN and HSE06 single points that test a closed shell against spin-polarised states, in our DFT code, 2 runs (73 atoms): 444 to 595 s each on 16 vCPUs (AMD EPYC)."]}